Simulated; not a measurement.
{"formula": "BaCdGeSe4", "space_group": "Ama2", "property": "spin–orbit splittings at the band edges", "method": {"name": "r²SCAN with spin–orbit coupling", "program": "dft", "known_error": "In our tests on 11 semiconductors with no atom heavier than tellurium, r²SCAN's split-off energies were typically 5% under the measured ones (in Carrier and Wei, arXiv:cond-mat/0403409), while its gaps are usually too narrow, and its spin splittings have had only one test against measurement (Sakano et al., arXiv:1205.3005)."}, "notes": ["The bands, and so the gap, were made self-consistent with spin–orbit coupling, with no atom moved.", "Coordinates of k are in the reciprocal axes of the conventional cell.", "The remaining notes are on the crystal's structure and ground state.", "The gap in r²SCAN+rVV10 is typically 20 to 30% too narrow, by our tests."], "structure": {"cell": {"a": 11.254, "b": 10.995, "c": 6.738}, "sites": [["Ba", "4a", 0, 0, 0], ["Cd", "4b", 0.25, 0.1644, 0.4296], ["Ge", "4b", 0.25, 0.2818, 0.985], ["Se", "4b", 0.25, 0.0984, 0.7964], ["Se", "4b", 0.25, 0.4382, 0.7518], ["Se", "8c", 0.0828, 0.2702, 0.1989]], "relaxed_in": "r²SCAN+rVV10", "starting_structure": "a calculated one, made by putting other elements into a structure from the Materials Project or the Crystallography Open Database and relaxing it with the learned potential PET-OMat"}, "values": {"r²SCAN_gap_without_the_coupling_eV": 1.96, "r²SCAN_gap_with_the_coupling_eV": 1.9, "valence_top_at": "Γ", "conduction_bottom_at": "zone-boundary point k = (0, 1, 0)", "valence_spin_splitting_meV": 0, "valence_spin_splitting_coefficient_α_eV_Å": "under 0.05", "conduction_spin_splitting_meV": 0, "conduction_spin_splitting_coefficient_α_eV_Å": "under 0.05"}, "measured": ["Measured on BaCdGeSe4 (orthorhombic): band gap 1.77 eV."], "ground_state": {"method": "r²SCAN+rVV10", "program": "dft", "energy_above_hull_meV_per_atom": 0, "magnetic_order": "none"}, "notes_on_the_results": {"notes": ["Without the coupling, neither edge is a threefold level that lies clear of the other bands, so no split-off energy is given.", "Spins at the valence edge: the band's two branches lie within 1 meV of each other. Near Γ they have no splitting that is linear in k, or one with a coefficient under 0.05 eV Å. The fit gives about 0.033, which is too small to be resolved here.", "Spins at the conduction edge: the band's two branches lie within 1 meV of each other. Near the zone-boundary point k = (0, 1, 0) they have no splitting that is linear in k, or one with a coefficient under 0.05 eV Å. The fit gives about 0.041, which is too small to be resolved here."]}, "run_times": {"this_property": ["r²SCAN single point, 2 runs (14 atoms): 18 s (24 k-points) and 43 s (108 k-points) on 4 vCPUs (Intel Xeon).", "r²SCAN single point with band energies (14 atoms, 24 k-points, bands at 54 k-points): 23 s on 16 vCPUs (Intel Xeon).", "r²SCAN single point with band energies (14 atoms, 24 k-points, bands at 8 k-points): 30 s on 4 vCPUs (Intel Xeon).", "r²SCAN+SOC single point with band energies (14 atoms, 24 k-points, with a search for the band edges over many further k-points): 68 s on 16 vCPUs (AMD EPYC).", "Together these used 30 vCPU-minutes."]}}